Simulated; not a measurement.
{"series": "Gases in amorphous InGaZnO₄", "what_changes": "the gas", "about": "These values are gathered from the members' own records, and the series may have further members that aren't given here. A pair of members is compared in the methods that have both. The methods disagree on it if two put it in opposite orders, each by more than any stated margin, and it's otherwise too close to tell if one is within that margin. Signs are counted likewise. A percentage is null where the mean size is within the margin. Agreement between methods doesn't show that they're right.", "quantities": [{"quantity": "the energy of solution at the lowest site, above the free gas, in eV", "methods_and_checks": ["Plane-wave PAW DFT in VASP 6.6.1, at Γ, as medians over up to five periodic amorphous cells of about 100 to 150 atoms, each with one whole, neutral molecule or atom of the gas. The cells were quenched by a learned potential, or built by bond switching with an assumed chemistry, and then relaxed by DFT. A learned potential proposed the sites and paths, with N₂ standing in for O₂ and NO, and r²SCAN+rVV10 converged those that decide. The other methods are single points at its structures, and r²SCAN alone lacks long-range dispersion. There is no zero-point or thermal term. Only the whole gas is followed. One that reacts with a film may be held more tightly, or pass through in another form, which these values leave out. r²SCAN+rVV10's medians, with zero-point energy, were compared with measurements by marks that were set beforehand. For He, Ne, H₂, O₂, Ar and N₂ in plain, melt-quenched amorphous SiO₂ they're 0.07 eV from silica glass's heats of solution on average, and five bind too strongly. That passes the mark of 0.1 eV, but is 64% of their mean size, so it shows little more than that they're small. SiO₂ of ordinary density that was built by bond switching does the same. No other member was checked."], "members": [{"member": "He", "note": "In 5 of 5 cells, r²SCAN+rVV10 gives 0.41, 0.34, 0.07, 0.24 and 0.19.", "r²SCAN+rVV10": 0.24, "rev-vdW-DF2": 0.26, "PBE0-D3(BJ)": 0.32, "r²SCAN": 0.32}, {"member": "Ne", "note": "In 5 of 5 cells, r²SCAN+rVV10 gives 0.48, 0.56, 0.01, 0.47 and 0.28.", "r²SCAN+rVV10": 0.47, "rev-vdW-DF2": 0.69, "PBE0-D3(BJ)": 0.63, "r²SCAN": 0.62}, {"member": "Ar", "note": "In 5 of 5 cells, r²SCAN+rVV10 gives 1.33, 1.61, 0.49, 1.28 and 1.25.", "r²SCAN+rVV10": 1.28, "rev-vdW-DF2": 1.51, "PBE0-D3(BJ)": 1.41, "r²SCAN": 1.63}, {"member": "Kr", "note": "In 5 of 5 cells, r²SCAN+rVV10 gives 1.84, 2.18, 1.03, 1.59 and 1.68. Doubts: a relaxation failed.", "r²SCAN+rVV10": 1.68, "rev-vdW-DF2": 1.92, "PBE0-D3(BJ)": 1.74, "r²SCAN": 2.1}, {"member": "H₂", "note": "In 5 of 5 cells, r²SCAN+rVV10 gives 0.23, 0.30, -0.11, 0.19 and 0.01. Doubts: the gas sometimes reacted with the film in the learned potential; a relaxation failed.", "r²SCAN+rVV10": 0.19, "rev-vdW-DF2": 0.31, "PBE0-D3(BJ)": 0.16, "r²SCAN": 0.32}, {"member": "H₂O", "note": "In 5 of 5 cells, r²SCAN+rVV10 gives -0.42, -0.46, -1.22, -0.83 and -0.94. Doubts: the gas often reacted with the film in the learned potential.", "r²SCAN+rVV10": -0.83, "rev-vdW-DF2": -0.5, "PBE0-D3(BJ)": -0.73, "r²SCAN": -0.56}, {"member": "N₂", "note": "In 5 of 5 cells, r²SCAN+rVV10 gives 1.10, 1.50, 0.39, 1.12 and 1.01.", "r²SCAN+rVV10": 1.1, "rev-vdW-DF2": 1.33, "PBE0-D3(BJ)": 1.26, "r²SCAN": 1.48}, {"member": "O₂", "note": "In 5 of 5 cells, r²SCAN+rVV10 gives 0.84, 1.08, 0.11, 0.61 and 0.57. Doubts: the gas is partly an ion.", "r²SCAN+rVV10": 0.61, "rev-vdW-DF2": 0.77, "PBE0-D3(BJ)": 1.2, "r²SCAN": 0.99}], "agreement": {"margin": 0.05, "all methods but r²SCAN": {"on_each_member's_sign": {"agree": 8, "disagree": 0}, "on_each_pair's_order": {"agree": 27, "disagree": 0, "too_close_to_tell": 1}}, "all methods": {"on_each_member's_sign": {"agree": 8, "disagree": 0}, "on_each_pair's_order": {"agree": 27, "disagree": 0, "too_close_to_tell": 1}}, "rev-vdW-DF2 against r²SCAN+rVV10": {"on_each_member's_sign": {"agree": 8, "disagree": 0}, "on_each_pair's_order": {"agree": 27, "disagree": 0, "too_close_to_tell": 1}, "mean_difference": 0.194, "mean_absolute_difference_as_percent_of_the_mean_size": 24.2, "mean_absolute_difference_in_changes_between_members_as_percent_of_their_mean_size": 11.6}, "PBE0-D3(BJ) against r²SCAN+rVV10": {"on_each_member's_sign": {"agree": 8, "disagree": 0}, "on_each_pair's_order": {"agree": 27, "disagree": 0, "too_close_to_tell": 1}, "mean_difference": 0.156, "mean_absolute_difference_as_percent_of_the_mean_size": 20.5, "mean_absolute_difference_in_changes_between_members_as_percent_of_their_mean_size": 19.9}, "r²SCAN against r²SCAN+rVV10": {"on_each_member's_sign": {"agree": 8, "disagree": 0}, "on_each_pair's_order": {"agree": 27, "disagree": 0, "too_close_to_tell": 1}, "mean_difference": 0.27, "mean_absolute_difference_as_percent_of_the_mean_size": 33.7, "mean_absolute_difference_in_changes_between_members_as_percent_of_their_mean_size": 17.1}}}, {"quantity": "the barrier to permeation, which is the highest energy on the lowest endless path minus the free gas's, in eV", "methods_and_checks": ["Plane-wave PAW DFT in VASP 6.6.1, at Γ, as medians over up to five periodic amorphous cells of about 100 to 150 atoms, each with one whole, neutral molecule or atom of the gas. The cells were quenched by a learned potential, or built by bond switching with an assumed chemistry, and then relaxed by DFT. A learned potential proposed the sites and paths, with N₂ standing in for O₂ and NO, and r²SCAN+rVV10 converged those that decide. The other methods are single points at its structures, and r²SCAN alone lacks long-range dispersion. There is no zero-point or thermal term. Only the whole gas is followed. One that reacts with a film may be held more tightly, or pass through in another form, which these values leave out. r²SCAN+rVV10's medians, with zero-point energy, were compared with measurements by marks that were set beforehand. Plain, melt-quenched amorphous SiO₂ passes, against silica glass. For He, Ne, H₂, O₂, Ar and N₂ the barriers to diffusion are off by 0.11 eV (14%) on average, and the permeabilities, at 200 to 1,000 °C, by a factor of 5. With Kr too, the permeabilities' activation energies are off by 0.16 eV (19%). Ar's barriers are too high, and O₂'s and N₂'s too low. SiO₂ of ordinary density that was built by bond switching is too open: its permeabilities are about 30 times too high, and their activation energies just miss their mark of 25%. A looser set of four barriers to diffusion, whose real films may differ from these cells, is off by 44%, and misses its mark of 35%. He's in amorphous ZrSiO₄ is within 1%, and water's is too low by under 10% in SiO₂ and by about a quarter in porous SiCOH, but H₂'s in hydrogenated carbon is six times too high. Against membranes that probably have pores or defects, with no mark, the activation energies of He and H₂ in SiC:H are six to eight times too high, and in the most methylated SiCOH, He's is about 20% too high and CO₂'s a third of the measured one. So a deposited film may pass a gas far more easily than these cells do. No other member was checked."], "members": [{"member": "He", "note": "In 5 of 5 cells, r²SCAN+rVV10 gives 1.39, 1.58, 1.49, 1.59 and 1.74. Doubts: a relaxation failed.", "r²SCAN+rVV10": 1.58, "rev-vdW-DF2": 1.75, "PBE0-D3(BJ)": 1.49, "r²SCAN": 1.63}, {"member": "Ne", "note": "In 5 of 5 cells, r²SCAN+rVV10 gives 2.10, 2.48, 2.39, 2.10 and 2.41. Doubts: a lower path may have been missed.", "r²SCAN+rVV10": 2.39, "rev-vdW-DF2": 2.61, "PBE0-D3(BJ)": 2.55, "r²SCAN": 2.54}, {"member": "Ar", "note": "In 5 of 5 cells, r²SCAN+rVV10 gives 3.67, 4.35, 4.41, 4.00 and 4.10. Doubts: a lower path may have been missed; a cell's value is only a lower bound; a relaxation failed; a cell's highest top wasn't reached; a cell's value may be too low.", "r²SCAN+rVV10": 4.1, "rev-vdW-DF2": 4.26, "PBE0-D3(BJ)": 4.24, "r²SCAN": 4.44}, {"member": "Kr", "note": "In 5 of 5 cells, r²SCAN+rVV10 gives 4.42, 5.01, 4.93, 4.25 and 4.72. Doubts: a lower path may have been missed; a cell's value may be too low; a relaxation failed.", "r²SCAN+rVV10": 4.72, "rev-vdW-DF2": 4.98, "PBE0-D3(BJ)": 4.69, "r²SCAN": 5.11}, {"member": "H₂", "note": "In 5 of 5 cells, r²SCAN+rVV10 gives 1.58, 1.74, 1.65, 1.76 and 1.73. Doubts: the gas sometimes reacted with the film in DFT; a relaxation failed; a lower path may have been missed; in DFT the gas reacts on its path.", "r²SCAN+rVV10": 1.73, "rev-vdW-DF2": 1.76, "PBE0-D3(BJ)": 1.73, "r²SCAN": 1.86}, {"member": "H₂O", "note": "In 1 of 5 cells, r²SCAN+rVV10 gives 2.53. Doubts: the gas often reacted with the film in DFT; the cells with no path may be the higher ones; in DFT the gas reacts on its path.", "r²SCAN+rVV10": 2.53, "rev-vdW-DF2": 2.76, "PBE0-D3(BJ)": 2.73, "r²SCAN": 2.83}, {"member": "N₂", "note": "In 5 of 5 cells, r²SCAN+rVV10 gives 3.60, 4.25, 3.92, 3.57 and 3.77. Doubts: in DFT the gas reacts on its path; the gas is partly an ion; a lower path may have been missed; a relaxation failed; a cell's highest top wasn't reached; a cell's value may be too low.", "r²SCAN+rVV10": 3.77, "rev-vdW-DF2": 3.81, "PBE0-D3(BJ)": 4.12, "r²SCAN": 4.15}, {"member": "O₂", "note": "In 5 of 5 cells, r²SCAN+rVV10 gives 3.04, 3.62, 3.52, 3.05 and 3.21. Doubts: the gas sometimes reacted with the film in DFT; the gas is partly an ion; spin has passed to the film; a lower path may have been missed; a cell's value is only a lower bound; a relaxation failed; a cell's highest top wasn't reached; a cell's value may be too low.", "r²SCAN+rVV10": 3.21, "rev-vdW-DF2": 3.22, "PBE0-D3(BJ)": 4.02, "r²SCAN": 3.61}], "agreement": {"margin": 0.05, "all methods but r²SCAN": {"on_each_member's_sign": {"agree": 8, "disagree": 0}, "on_each_pair's_order": {"agree": 27, "disagree": 0, "too_close_to_tell": 1}}, "all methods": {"on_each_member's_sign": {"agree": 8, "disagree": 0}, "on_each_pair's_order": {"agree": 27, "disagree": 0, "too_close_to_tell": 1}}, "rev-vdW-DF2 against r²SCAN+rVV10": {"on_each_member's_sign": {"agree": 8, "disagree": 0}, "on_each_pair's_order": {"agree": 27, "disagree": 0, "too_close_to_tell": 1}, "mean_difference": 0.14, "mean_absolute_difference_as_percent_of_the_mean_size": 4.7, "mean_absolute_difference_in_changes_between_members_as_percent_of_their_mean_size": 8.5}, "PBE0-D3(BJ) against r²SCAN+rVV10": {"on_each_member's_sign": {"agree": 8, "disagree": 0}, "on_each_pair's_order": {"agree": 28, "disagree": 0}, "mean_difference": 0.193, "mean_absolute_difference_as_percent_of_the_mean_size": 7.4, "mean_absolute_difference_in_changes_between_members_as_percent_of_their_mean_size": 22.8}, "r²SCAN against r²SCAN+rVV10": {"on_each_member's_sign": {"agree": 8, "disagree": 0}, "on_each_pair's_order": {"agree": 28, "disagree": 0}, "mean_difference": 0.268, "mean_absolute_difference_as_percent_of_the_mean_size": 8.9, "mean_absolute_difference_in_changes_between_members_as_percent_of_their_mean_size": 11.6}}}, {"quantity": "the barrier to diffusion, which is the highest energy on the lowest endless path minus the lowest site's, in eV", "methods_and_checks": ["Plane-wave PAW DFT in VASP 6.6.1, at Γ, as medians over up to five periodic amorphous cells of about 100 to 150 atoms, each with one whole, neutral molecule or atom of the gas. The cells were quenched by a learned potential, or built by bond switching with an assumed chemistry, and then relaxed by DFT. A learned potential proposed the sites and paths, with N₂ standing in for O₂ and NO, and r²SCAN+rVV10 converged those that decide. The other methods are single points at its structures, and r²SCAN alone lacks long-range dispersion. There is no zero-point or thermal term. Only the whole gas is followed. One that reacts with a film may be held more tightly, or pass through in another form, which these values leave out. r²SCAN+rVV10's medians, with zero-point energy, were compared with measurements by marks that were set beforehand. Plain, melt-quenched amorphous SiO₂ passes, against silica glass. For He, Ne, H₂, O₂, Ar and N₂ the barriers to diffusion are off by 0.11 eV (14%) on average, and the permeabilities, at 200 to 1,000 °C, by a factor of 5. With Kr too, the permeabilities' activation energies are off by 0.16 eV (19%). Ar's barriers are too high, and O₂'s and N₂'s too low. SiO₂ of ordinary density that was built by bond switching is too open: its permeabilities are about 30 times too high, and their activation energies just miss their mark of 25%. A looser set of four barriers to diffusion, whose real films may differ from these cells, is off by 44%, and misses its mark of 35%. He's in amorphous ZrSiO₄ is within 1%, and water's is too low by under 10% in SiO₂ and by about a quarter in porous SiCOH, but H₂'s in hydrogenated carbon is six times too high. Against membranes that probably have pores or defects, with no mark, the activation energies of He and H₂ in SiC:H are six to eight times too high, and in the most methylated SiCOH, He's is about 20% too high and CO₂'s a third of the measured one. So a deposited film may pass a gas far more easily than these cells do. No other member was checked."], "members": [{"member": "He", "note": "In 5 of 5 cells, r²SCAN+rVV10 gives 0.97, 1.24, 1.43, 1.34 and 1.54. Doubts: a relaxation failed.", "r²SCAN+rVV10": 1.34, "rev-vdW-DF2": 1.58, "PBE0-D3(BJ)": 1.18, "r²SCAN": 1.32}, {"member": "Ne", "note": "In 5 of 5 cells, r²SCAN+rVV10 gives 1.62, 1.91, 2.38, 1.63 and 2.13. Doubts: a lower path may have been missed.", "r²SCAN+rVV10": 1.91, "rev-vdW-DF2": 1.95, "PBE0-D3(BJ)": 2.05, "r²SCAN": 1.91}, {"member": "Ar", "note": "In 5 of 5 cells, r²SCAN+rVV10 gives 2.34, 2.74, 3.92, 2.71 and 2.86. Doubts: a lower path may have been missed; a cell's value is only a lower bound; a relaxation failed; a cell's highest top wasn't reached; a cell's value may be too low.", "r²SCAN+rVV10": 2.74, "rev-vdW-DF2": 2.59, "PBE0-D3(BJ)": 2.85, "r²SCAN": 2.77}, {"member": "Kr", "note": "In 5 of 5 cells, r²SCAN+rVV10 gives 2.58, 2.83, 3.90, 2.65 and 3.03. Doubts: a lower path may have been missed; a cell's value may be too low; a relaxation failed.", "r²SCAN+rVV10": 2.83, "rev-vdW-DF2": 2.76, "PBE0-D3(BJ)": 2.85, "r²SCAN": 2.84}, {"member": "H₂", "note": "In 5 of 5 cells, r²SCAN+rVV10 gives 1.34, 1.43, 1.76, 1.58 and 1.72. Doubts: the gas sometimes reacted with the film in DFT; a relaxation failed; a lower path may have been missed; in DFT the gas reacts on its path.", "r²SCAN+rVV10": 1.58, "rev-vdW-DF2": 1.51, "PBE0-D3(BJ)": 1.59, "r²SCAN": 1.57}, {"member": "H₂O", "note": "In 1 of 5 cells, r²SCAN+rVV10 gives 2.99. Doubts: the gas often reacted with the film in DFT; the cells with no path may be the higher ones; in DFT the gas reacts on its path.", "r²SCAN+rVV10": 2.99, "rev-vdW-DF2": 2.95, "PBE0-D3(BJ)": 2.99, "r²SCAN": 2.99}, {"member": "N₂", "note": "In 5 of 5 cells, r²SCAN+rVV10 gives 2.50, 2.75, 3.54, 2.45 and 2.77. Doubts: in DFT the gas reacts on its path; the gas is partly an ion; a lower path may have been missed; a relaxation failed; a cell's highest top wasn't reached; a cell's value may be too low.", "r²SCAN+rVV10": 2.75, "rev-vdW-DF2": 2.56, "PBE0-D3(BJ)": 2.86, "r²SCAN": 2.76}, {"member": "O₂", "note": "In 5 of 5 cells, r²SCAN+rVV10 gives 2.20, 2.55, 3.41, 2.43 and 2.64. Doubts: the gas sometimes reacted with the film in DFT; the gas is partly an ion; spin has passed to the film; a lower path may have been missed; a cell's value is only a lower bound; a relaxation failed; a cell's highest top wasn't reached; a cell's value may be too low.", "r²SCAN+rVV10": 2.55, "rev-vdW-DF2": 2.44, "PBE0-D3(BJ)": 2.66, "r²SCAN": 2.56}], "agreement": {"margin": 0.05, "all methods but r²SCAN": {"on_each_member's_sign": {"agree": 8, "disagree": 0}, "on_each_pair's_order": {"agree": 24, "disagree": 1, "too_close_to_tell": 3}}, "all methods": {"on_each_member's_sign": {"agree": 8, "disagree": 0}, "on_each_pair's_order": {"agree": 24, "disagree": 1, "too_close_to_tell": 3}}, "rev-vdW-DF2 against r²SCAN+rVV10": {"on_each_member's_sign": {"agree": 8, "disagree": 0}, "on_each_pair's_order": {"agree": 26, "disagree": 1, "too_close_to_tell": 1}, "mean_difference": -0.0438, "mean_absolute_difference_as_percent_of_the_mean_size": 4.9, "mean_absolute_difference_in_changes_between_members_as_percent_of_their_mean_size": 20.3}, "PBE0-D3(BJ) against r²SCAN+rVV10": {"on_each_member's_sign": {"agree": 8, "disagree": 0}, "on_each_pair's_order": {"agree": 25, "disagree": 0, "too_close_to_tell": 3}, "mean_difference": 0.0425, "mean_absolute_difference_as_percent_of_the_mean_size": 3.5, "mean_absolute_difference_in_changes_between_members_as_percent_of_their_mean_size": 14.8}, "r²SCAN against r²SCAN+rVV10": {"on_each_member's_sign": {"agree": 8, "disagree": 0}, "on_each_pair's_order": {"agree": 27, "disagree": 0, "too_close_to_tell": 1}, "mean_difference": 0.00375, "mean_absolute_difference_as_percent_of_the_mean_size": 0.5, "mean_absolute_difference_in_changes_between_members_as_percent_of_their_mean_size": 2.4}}}]}